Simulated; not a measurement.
{"reaction": "[LaF(H₂O)₈]²⁺ + F⁻ ⇌ [LaF₂(H₂O)₆]⁺ + 2 H₂O", "what": "Binding of F⁻, to give La(III) with 2 × fluoride, at a net charge of +1", "ligand": {"name": "fluoride", "as_a_neutral_molecule": "HF", "SMILES_without_its_movable_protons,_and_with_its_donors_numbered": "[F-:1]"}, "about": "An equilibrium in water at 25 °C and infinite dilution, of the sort that decides what wet etches, cleans and polishes dissolve and keep in solution. A complex here has one central atom, and is given in its lowest form found, with whatever number of bound waters that has. Ions and ligands are crossed to fill series, so many of these species would really precipitate, polymerise or react further, or form too slowly to be seen, and none of that is considered.", "series": ["Binding of F⁻, to give M(III) with 2 × fluoride, at a net charge of +1", "Binding of L, with a charge of −1, to give La(III) with 2 × L, at a net charge of +1", "Binding of F⁻, to give La(III) with n × fluoride, at a net charge of +3 − n"], "method": {"solvent": "There are two models of the water, both inside a continuum. The fuller one gives each solute 12 explicit outer waters, beyond any that are bound to its centre. The other has no outer waters. The continuum has no hydrogen bonds, and hydrates small or highly charged ions too weakly, so without outer waters a reaction that neutralises charge is often too favourable by many powers of ten.", "structures": "The learned potential OrbMol-v2, with a cheap continuum and corrections from DFT, searched the number of bound waters, the donors, the protons' places, the shape and the conformation. The lowest forms were then relaxed in B3LYP-D4 by PySCF, in C-PCM water with SMD's radii, with def2-SVP on H to F, def2-TZVP on heavier atoms (less the main groups' f functions), and diffuse functions on N, chalcogens and halogens. They were ranked by their free energy in ωB97M-V, the main method, less 8 kJ/mol for each bound water, which is our estimate of its gain from outer waters. The lowest was given outer waters, as were any close second and any likely form with one or two more bound waters, which may last only among outer ones. The lowest of those was then taken, by that method and the potential's vibrations, or by DFT's own where those were in doubt. It's used in every method. The model with no outer waters uses the form from which that cluster was begun, which needn't be its own lowest. Except under its clusters, a species is described below as it is with no outer waters.", "outer_waters": "The learned potential searched about 250 arrangements of the outer waters on that form, and B3LYP-D4 relaxed the whole of the likeliest cluster in which the solute keeps its protons and ligands. Its vibrations are from one-sided differences of DFT's forces, less the potential's estimate of their anharmonic error. A solute X has the chemical potential of X(H₂O)₁₂, less that of (H₂O)₁₂ at a twelfth of the liquid's concentration. One minimum so stands for the liquid's many arrangements. Bound waters may come off as it relaxes, which leaves more than 12 outer ones, and those further ones are subtracted at water's own chemical potential. The solute's conformation isn't searched again among the waters, so it may keep an inner hydrogen bond that they would really open. A free ligand, or an ion with only water's ligands, usually has the mean of two or three independent searches. Any CCSD(T) value with outer waters is ωB97M-V's, plus what CCSD(T) changes in the reaction without them, in which each proton is for this counted as H₃O⁺ less H₂O. There is none if a species has another form among the waters.", "free_energies": "All methods share the terms for nuclear motion: a rigid rotor with B3LYP-D4's unscaled harmonic vibrations, from differences of its forces, with Grimme's free-rotor entropy for modes under about 100 cm⁻¹. Small imaginary wavenumbers, which waters' nearly free turns often give, count as real. The terms include the spin's multiplicity and the symmetry number, which for a complex and its clusters is that of its donors on the nearest ideal polyhedron, halved if it's chiral and its ligand isn't. A linear complex has the whole molecule's, if that is larger. Other forms, conformers and orbital degeneracy aren't counted. Solutes are at 1 mol/L, and water is the pure liquid.", "stand_ins": "So it searched again, with a closed-shell element standing in for the centre, for the forms and outer waters of [LaF(H₂O)₈]²⁺, and for the forms and outer waters of [LaF₂(H₂O)₆]⁺. DFT relaxed both results with the real element, and the second was taken if it was clearly lower or a new form.", "energies": "Final energies are single points by PySCF, in the def2-TZVPD basis with density fitting, in SMD's continuum of water at 25 °C, with SMD18's radii for Br and I and at least 2 Å for each metal. Elements past Kr have def2's scalar-relativistic core potentials, and there is no other relativity, no spin–orbit coupling and no counterpoise correction. The second continuum is C-PCM, with 1.2 times the van der Waals radii (1.32 Å for H, and at least 2.4 Å for metals) and no surface tensions. The values in a vacuum are on the same structures. There most ions with two or more negative charges don't bind their last electrons, which only the basis holds in.", "water": "With outer waters, a water molecule's chemical potential is the step from (H₂O)₁₂ to (H₂O)₁₃, by the means of about 16 searches of each. Without them, it's that of one molecule in the continuum, at 55.34 mol/L.", "properties": "Charges, spins and Wiberg's bond orders are of ωB97M-V's orbitals in SMD, in intrinsic atomic orbitals that are built on the free atoms' Hartree–Fock orbitals. The frontier levels are that calculation's too, where the lowest empty one is often a diffuse state, and the dipole is about the centre of mass.", "tests": "Of 464 species that were searched again with twice the starts, 13 came out over 14 kJ/mol lower with outer waters, which is 2.5 powers of ten in a constant, and 13 as much higher. The largest fall was 25 kJ/mol. Of 925 searches of outer waters on ions that had several, 1 ended over 25 kJ/mol above their middle one, or the lower of two. Such a stray is left out, but wouldn't be noticed in a complex with a ligand, which nearly always has only one. In 189 reactions with no outer waters, ωB97M-V/def2-QZVPPD was 2.9 kJ/mol from the main method on average (4.2% of their free energies' mean size). In 189 reactions with no outer waters, ωB97M-V by Psi4 was 0.9 kJ/mol from the main method on average (1.3% of their free energies' mean size).", "runs": "The runs below include those on rival forms, whose warnings needn't apply to the forms that are used."}, "results": [{"model": "with 12 outer waters", "equation": "[LaF(H₂O)₈]²⁺ + F⁻ ⇌ [LaF₂(H₂O)₆]⁺ + 2 H₂O", "known_error": "Against 553 binding constants that were measured, or follow from measured constants, ωB97M-V's values with 12 outer waters were 2.5 powers of ten off on average (50% of their mean size), with a mean error of +1.8. The other methods' average misses were: PBE0-D3(BJ) 3.3, r²SCAN-D4 2.9, CCSD(T) 2.5 (on 131). Between like-charged cases that differ only in the ion or the ligand, the 2741 changes were off by 67% of their measured mean size, and 92% of the 1754 of a power of ten or more had the right sign. Within one oxidation state, the 2708 changes were off by 67% of their measured mean size, and 92% of the 1736 of a power of ten or more had the right sign. The check of ωB97M-V, whose marks were 2 powers of ten, 50% and 85%, was missed. For the 270 with a ligand that we class, like this one, as binding by one donor, the mean error was +0.3, with a standard deviation of 1.9. For the 137 with this case's charges, the mean error was +1.3, with a standard deviation of 2.0. For the 10 with this ion, the mean error was +0.7, with a standard deviation of 3.6. For the 44 with this ligand, the mean error was +0.1, with a standard deviation of 1.5.", "scatter": "Independent searches of one solute's outer waters scatter by about 6 kJ/mol, which here is a standard deviation of about 1.5 in the value.", "log₁₀ K of binding": {"ωB97M-V": 0.2, "PBE0-D3(BJ)": 2.1, "r²SCAN-D4": 0.7}, "agreement": "The 3 methods agree in sign, and span 1.9. They share the structures and the model of the water, whose errors aren't in that spread."}, {"model": "with no outer waters", "equation": "[LaF(H₂O)₈]²⁺ + F⁻ ⇌ [LaF₂(H₂O)₆]⁺ + 2 H₂O", "known_error": "Against 553 binding constants that were measured, or follow from measured constants, ωB97M-V's values with no outer waters were 9.3 powers of ten off on average (185% of their mean size), with a mean error of +9.3. The other methods' average misses were: PBE0-D3(BJ) 10.0, r²SCAN-D4 10.1, LC-ωPBE-D3(BJ) 10.4, CCSD(T) 9.1 (on 188). Between like-charged cases that differ only in the ion or the ligand, the 2741 changes were off by 121% of their measured mean size, and 93% of the 1754 of a power of ten or more had the right sign. Within one oxidation state, the 2708 changes were off by 120% of their measured mean size, and 93% of the 1736 of a power of ten or more had the right sign. The check of ωB97M-V, whose marks were 2 powers of ten, 50% and 85%, was missed. For the 270 with a ligand that we class, like this one, as binding by one donor, the mean error was +6.9, with a standard deviation of 5.1. For the 137 with this case's charges, the mean error was +7.7, with a standard deviation of 4.2. For the 10 with this ion, the mean error was +6.9, with a standard deviation of 5.5. For the 44 with this ligand, the mean error was +14.4, with a standard deviation of 3.7.", "log₁₀ K of binding": {"ωB97M-V": 13.9, "PBE0-D3(BJ)": 14.6, "r²SCAN-D4": 14.4, "LC-ωPBE-D3(BJ)": 14.3}, "agreement": "The 4 methods agree in sign, and span 0.7, or 5% of ωB97M-V's value. They share the structures and the model of the water, whose errors aren't in that spread.", "in_another_continuum": {"ωB97M-V in C-PCM": 17.6}}], "free_energy's_parts_kJ_per_mol": {"ωB97M-V energy in a vacuum": -767.3, "ωB97M-V SMD solvation": 722.9, "B3LYP-D4 nuclear motion, with spin and symmetry": -34.6, "total with no outer waters": -79.1, "ωB97M-V change to the model with outer waters": 78.0, "total with 12 outer waters": -1.1}, "species": [{"species": "[LaF(H₂O)₈]²⁺", "spin": "singlet", "coordination_number": 9, "shape": "capped square antiprismatic", "bonds_to_the_centre": [{"donor": "F", "B3LYP-D4_lengths_Å": [2.382], "ωB97M-V_bond_orders": [0.41]}, {"donor": "H₂O", "B3LYP-D4_lengths_Å": [2.648, 2.652, 2.659, 2.661, 2.662, 2.697, 2.712, 2.75], "ωB97M-V_bond_orders": [0.25, 0.24, 0.24, 0.24, 0.24, 0.23, 0.21, 0.2]}], "ωB97M-V_charges_e": {"La": 1.72, "F": -0.69, "H₂O, on average": 0.12}, "most_positive_proton": {"on": "O", "ωB97M-V_charge_e": 0.426, "B3LYP-D4_bond_length_Å": 0.97}, "ωB97M-V_levels_eV": {"highest filled": -11.716, "lowest empty": 0.264}, "ωB97M-V_dipole_D": 6.97, "ωB97M-V_SMD_solvation_energy_kJ_per_mol": -949.2, "B3LYP-D4_zero_point_energy_kJ_per_mol": 496.2, "symmetry_number": 1, "searched": {"relaxations by the learned potential": 528, "constitutions ranked by DFT": 30, "forms that DFT began to relax": 17}, "other_forms": [{"form": "[LaF(H₂O)₇]²⁺", "spin": "singlet", "shape": "dodecahedral", "donors": {"F": 1, "H₂O": 7}, "free_energy_above_it_with_no_outer_waters_kJ_per_mol": {"ωB97M-V": -4.6, "PBE0-D3(BJ)": -7.9, "r²SCAN-D4": -0.4, "LC-ωPBE-D3(BJ)": -10.7}}, {"form": "[LaF(H₂O)₆]²⁺", "spin": "singlet", "shape": "capped trigonal prismatic", "donors": {"F": 1, "H₂O": 6}, "free_energy_above_it_with_no_outer_waters_kJ_per_mol": {"ωB97M-V": -5.2, "PBE0-D3(BJ)": -12.2, "r²SCAN-D4": 0.9, "LC-ωPBE-D3(BJ)": -16.0}}], "forms_compared_with_outer_waters": {"about": "Each is from its own search, and as DFT left it. Their free energies are by ωB97M-V and the learned potential's vibrations, and are unsure by about 10 kJ/mol. ", "forms": [{"form": "[LaF(H₂O)₈]²⁺", "spin": "singlet", "shape": "tricapped trigonal prismatic", "donors": {"F": 1, "H₂O": 8}, "free_energy_kJ_per_mol": 0}, {"form": "[LaF(H₂O)₇]²⁺", "spin": "singlet", "shape": "dodecahedral", "donors": {"F": 1, "H₂O": 7}, "free_energy_kJ_per_mol": 30}]}, "its_clusters_with_outer_waters": [{"hydrogen_bonds_given_to_the_outer_waters": 13, "hydrogen_bonds_taken_from_them": 7, "ωB97M-V_charge_on_them_e": 0.42, "B3LYP-D4_bonds_to_the_centre_Å": {"F": [2.502], "H₂O": [2.621, 2.638, 2.656, 2.678, 2.679, 2.696, 2.708, 2.823]}, "ωB97M-V_chemical_potential_less_that_with_no_outer_waters_kJ_per_mol": -14.4}]}, {"species": "F⁻", "spin": "singlet", "ωB97M-V_most_negative_donor's_charge_e": -1.0, "ωB97M-V_levels_eV": {"highest filled": -10.196, "lowest empty": 3.901}, "ωB97M-V_dipole_D": 0.0, "ωB97M-V_SMD_solvation_energy_kJ_per_mol": -358.7, "B3LYP-D4_zero_point_energy_kJ_per_mol": 0.0, "symmetry_number": 1, "its_clusters_with_outer_waters": [{"hydrogen_bonds_given_to_the_outer_waters": 0, "hydrogen_bonds_taken_from_them": 5, "ωB97M-V_charge_on_them_e": -0.36, "ωB97M-V_chemical_potential_less_that_with_no_outer_waters_kJ_per_mol": -73.5}, {"hydrogen_bonds_given_to_the_outer_waters": 0, "hydrogen_bonds_taken_from_them": 4, "ωB97M-V_charge_on_them_e": -0.35, "ωB97M-V_chemical_potential_less_that_with_no_outer_waters_kJ_per_mol": -68.4}, {"hydrogen_bonds_given_to_the_outer_waters": 0, "hydrogen_bonds_taken_from_them": 4, "ωB97M-V_charge_on_them_e": -0.33, "ωB97M-V_chemical_potential_less_that_with_no_outer_waters_kJ_per_mol": -70.5}]}, {"species": "[LaF₂(H₂O)₆]⁺", "spin": "singlet", "coordination_number": 8, "shape": "dodecahedral", "bonds_to_the_centre": [{"donor": "F", "B3LYP-D4_lengths_Å": [2.308, 2.309], "ωB97M-V_bond_orders": [0.52, 0.52]}, {"donor": "H₂O", "B3LYP-D4_lengths_Å": [2.687, 2.687, 2.695, 2.705, 2.722, 2.726], "ωB97M-V_bond_orders": [0.22, 0.23, 0.23, 0.21, 0.2, 0.2]}], "ωB97M-V_charges_e": {"La": 1.68, "F, on average": -0.7, "H₂O, on average": 0.12}, "most_positive_proton": {"on": "O", "ωB97M-V_charge_e": 0.424, "B3LYP-D4_bond_length_Å": 0.97}, "ωB97M-V_levels_eV": {"highest filled": -11.7, "lowest empty": 0.305}, "ωB97M-V_dipole_D": 22.26, "ωB97M-V_SMD_solvation_energy_kJ_per_mol": -523.4, "B3LYP-D4_zero_point_energy_kJ_per_mol": 370.5, "symmetry_number": 1.0, "searched": {"relaxations by the learned potential": 524, "constitutions ranked by DFT": 35, "forms that DFT began to relax": 15}, "other_forms": [{"form": "[LaF₂(H₂O)₅]⁺", "spin": "singlet", "shape": "capped trigonal prismatic", "donors": {"F": 2, "H₂O": 5}, "free_energy_above_it_with_no_outer_waters_kJ_per_mol": {"ωB97M-V": 0.8, "PBE0-D3(BJ)": -3.1, "r²SCAN-D4": 2.0, "LC-ωPBE-D3(BJ)": -3.7}}, {"form": "[LaF₂(H₂O)₄]⁺", "spin": "singlet", "shape": "octahedral", "donors": {"F": 2, "H₂O": 4}, "free_energy_above_it_with_no_outer_waters_kJ_per_mol": {"ωB97M-V": 7.8, "PBE0-D3(BJ)": 0.8, "r²SCAN-D4": 12.0, "LC-ωPBE-D3(BJ)": -1.2}}], "B3LYP-D4_harmonic_wavenumbers_cm⁻¹": "42i 34i 21i 38 42 55 66 67 70 80 87 91 96 98 100 111 130 141 151 168 181 187 195 209 214 226 233 244 247 254 254 327 334 340 342 348 350 360 366 1560 1562 1568 1569 1570 1570 3764 3764 3764 3764 3765 3766 3842 3843 3843 3843 3844 3845", "B3LYP-D4_atoms_Å": "La 0.000 0.000 0.000; F 2.098 -0.876 -0.405; F -0.240 -0.556 2.227; O 0.073 2.090 -1.687; O -2.575 -0.022 -0.828; O -0.164 -0.956 -2.543; O 1.727 1.800 1.000; O -1.297 2.123 1.114; O -0.794 -2.575 -0.034; H -1.099 -2.863 -0.909; H -1.963 1.890 1.780; H -0.643 -0.395 -3.174; H 1.291 2.635 1.233; H 0.029 2.972 -1.285; H -2.786 -0.597 -1.581; H -1.505 -2.827 0.576; H -2.964 0.838 -1.051; H -0.581 2.107 -2.404; H -1.764 2.693 0.483; H 0.690 -1.133 -2.968; H 2.479 2.053 0.443", "its_clusters_with_outer_waters": [{"hydrogen_bonds_given_to_the_outer_waters": 12, "hydrogen_bonds_taken_from_them": 8, "ωB97M-V_charge_on_them_e": 0.2, "B3LYP-D4_bonds_to_the_centre_Å": {"F": [2.399, 2.42], "H₂O": [2.63, 2.68, 2.68, 2.681, 2.724, 2.743]}, "ωB97M-V_chemical_potential_less_that_with_no_outer_waters_kJ_per_mol": -25.3}], "the_first_cluster's_B3LYP-D4_atoms_Å": "La 0.000 0.000 0.000; F 2.203 -0.897 -0.447; F 0.002 -0.768 2.272; O -0.498 2.064 -1.636; O -2.643 -0.413 -0.159; O -0.269 -0.919 -2.570; O 1.750 1.552 1.201; O -1.300 2.016 1.292; O -0.470 -2.639 -0.051; H -1.181 -2.816 -0.697; H -1.573 1.675 2.178; H -0.344 -0.190 -3.227; H 1.492 2.496 1.309; H 0.071 2.862 -1.496; H -2.791 -1.069 -0.879; H -0.833 -2.929 0.820; H -3.027 0.440 -0.463; H -0.400 1.858 -2.594; H -2.118 2.203 0.790; H 0.581 -1.357 -2.802; H 2.663 1.535 0.845; O 1.267 4.118 -1.358; H 1.168 4.880 -1.948; H 2.073 3.622 -1.676; O 4.053 0.917 -0.180; H 4.914 0.603 0.134; H 3.480 0.116 -0.303; O 2.584 0.858 -4.197; H 3.152 0.831 -4.982; H 2.613 -0.053 -3.809; O -0.095 1.268 -4.212; H 0.877 1.189 -4.383; H -0.522 1.483 -5.054; O 3.370 2.669 -2.209; H 3.102 2.057 -2.932; H 3.692 2.076 -1.493; O 2.386 -1.562 -2.941; H 2.890 -2.370 -3.117; H 2.444 -1.392 -1.962; O -1.383 -3.012 2.538; H -2.288 -2.642 2.426; H -0.821 -2.204 2.606; O -1.630 0.737 3.683; H -1.015 0.093 3.248; H -2.468 0.258 3.779; O 0.598 4.054 1.336; H -0.197 3.474 1.328; H 0.806 4.204 0.387; O -3.096 2.203 -0.828; H -3.721 2.793 -1.275; H -2.225 2.301 -1.285; O -2.463 -2.376 -2.058; H -2.996 -2.774 -2.762; H -1.709 -1.906 -2.493; O -3.802 -1.731 1.979; H -3.435 -1.172 1.253; H -4.092 -1.106 2.659"}], "run_times": ["a search by a learned potential (OrbMol-v2, with a cheap continuum), with single points by B3LYP-D4 in C-PCM water in PySCF, 3 runs (3 to 24 atoms): 18 to 370 s each on 8 vCPUs (AMD EPYC).", "relaxation of the likeliest forms by B3LYP-D4 in C-PCM water, in PySCF, 7 runs (17 to 29 atoms): 204 to 1,248 s each on 8 vCPUs (AMD EPYC, Intel Xeon).", "a search by a learned potential (OrbMol-v2, with a cheap continuum), with single points and forces by B3LYP-D4 in C-PCM water in PySCF, 2 runs (24 to 29 atoms): 379 to 662 s each on 8 vCPUs (AMD EPYC).", "a search by a learned potential (OrbMol-v2, with a cheap continuum and a closed-shell stand-in for the centre), with single points by B3LYP-D4 in C-PCM water in PySCF, 2 runs (24 to 26 atoms): 523 to 527 s each on 8 vCPUs (AMD EPYC).", "a search by a learned potential (OrbMol-v2, with a cheap continuum and a closed-shell stand-in for the centre), with single points and forces by B3LYP-D4 in C-PCM water in PySCF, 2 runs (24 to 26 atoms): 533 to 652 s each on 8 vCPUs (AMD EPYC).", "relaxation of the likeliest forms by B3LYP-D4 in C-PCM water, in PySCF, 2 runs (3 to 12 atoms): 17 to 143 s each on 4 vCPUs (AMD EPYC).", "vibrations by B3LYP-D4 in C-PCM water, in PySCF (3 atoms): 5 s on 4 vCPUs (AMD EPYC).", "def2-TZVPD single points in PySCF, in four functionals in SMD water, and in ωB97M-V also in C-PCM and a vacuum, 20 runs (1 to 26 atoms): 8 to 906 s each on 4 vCPUs (AMD EPYC, Intel Xeon).", "vibrations by B3LYP-D4 in C-PCM water, in PySCF, 6 runs (15 to 26 atoms): 216 to 1,035 s each on 16 vCPUs (AMD EPYC, Intel Xeon).", "a search of outer waters by a learned potential (OrbMol-v2, with a cheap continuum), 7 runs (37 to 62 atoms): 409 to 1,627 s each on 32 vCPUs (AMD EPYC, Intel Xeon).", "relaxation with outer waters by B3LYP-D4 in C-PCM water, in PySCF, 11 runs (37 to 62 atoms): 219 to 1,625 s each on 16 vCPUs (AMD EPYC, Intel Xeon).", "a search of outer waters by a learned potential (OrbMol-v2, with a cheap continuum), with a closed-shell stand-in for the centre, 4 runs (57 to 62 atoms): 1,255 to 2,095 s each on 32 vCPUs (AMD EPYC, Intel Xeon).", "def2-TZVPD single points in PySCF, in three functionals in SMD water, 4 runs (57 to 62 atoms): 731 to 877 s each on 32 vCPUs (AMD EPYC).", "vibrations with outer waters by B3LYP-D4 in C-PCM water, in PySCF, 9 runs (37 to 62 atoms): 590 to 2,799 s each on 32 vCPUs (AMD EPYC).", "single point by B3LYP-D4 in C-PCM water, in PySCF (1 atoms): 10 s on 4 vCPUs (AMD EPYC).", "def2-TZVPD single points in PySCF, in three functionals in SMD water, 3 runs (37 atoms): 510 to 528 s each on 8 vCPUs (AMD EPYC).", "a search for forms with more bound waters by a learned potential (OrbMol-v2, with a cheap continuum), with single points by B3LYP-D4 in C-PCM water in PySCF (24 atoms): 85 s on 8 vCPUs (AMD EPYC)."]}